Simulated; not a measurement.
{"formula": "Li2CaMnCl6", "space_group": "R3", "property": "effective masses", "method": {"name": "r²SCAN+U without spin–orbit coupling or phonons, as the bare bands' conductivity masses, averaged over each edge's carriers at 300 K", "program": "The DFT code and BoltzTraP2 26.3.1"}, "notes": ["A carrier's mass is the harmonic mean over directions.", "The distance to the next band is the least at one k-point, among the states within 0.1 eV of the edge.", "A density-of-states mass is that of one band with both spins which would hold as many carriers.", "The moments are held in their order, which a real crystal may have lost at 300 K. Another order, even of nearly the same energy, can halve or double a heavy mass.", "These masses can depend strongly on the U, and with the same U two codes differed by a quarter in one of our tests. Real carriers in such a crystal may hop as small polarons, which are left out.", "Coordinates of k are in the reciprocal axes of the conventional cell.", "The remaining notes are on the crystal's structure and ground state.", "In our tests on five chlorides and bromides, the gap in r²SCAN with a U was up to 1.5 eV too narrow.", "r²SCAN+U can choose the wrong magnetic order, or give one to a crystal that really has none."], "caution": "Some of these results are doubtful; see the notes after them.", "values": {"electron_mass_mₑ": 13, "electron_masses_by_direction_mₑ": {"in the ab plane": 10, "along c": 27}, "electron_density_of_states_mass_mₑ": 14, "effective_density_of_conduction_states_at_300_K_per_cm3": 1.3e+21, "conduction_bottom_at": "near k = (0.51, −0.42, 0.46)", "distance_to_the_next_conduction_band_of_its_spin_eV": 0.0, "distance_to_the_conduction_bottom_of_the_other_spin_eV": 0.44, "hole_mass_mₑ": 9.6, "hole_masses_by_direction_mₑ": {"in the ab plane": 10, "along c": 8.5}, "hole_density_of_states_mass_mₑ": 11, "effective_density_of_valence_states_at_300_K_per_cm3": 8.6e+20, "valence_top_at": "near k = (0, 0, 0.8)", "distance_to_the_next_valence_band_of_its_spin_eV": 0.0, "distance_to_the_valence_top_of_the_other_spin_eV": 0.7}, "structure": {"cell": {"a": 6.51, "c": 17.919}, "sites": [["Li", "3a", 0, 0, 0], ["Li", "3a", 0, 0, 0.4978], ["Ca", "3a", 0, 0, 0.197], ["Mn", "3a", 0, 0, 0.6942], ["Cl", "9b", 0.0105, 0.3435, 0.7638], ["Cl", "9b", 0.0218, 0.7072, 0.6016]], "relaxed_in": "r²SCAN+U (U = 1.7 eV on Mn)", "starting_structure": "a calculated one from the Alexandria database"}, "ground_state": {"method": "r²SCAN+U", "program": "dft", "energy_above_hull_meV_per_atom": 22, "magnetic_order": "ferromagnetic", "kind_of_order_is_decided_in_this_method": false}, "notes_on_the_results": {"notes": ["HSE06 puts the conduction bottom at zone-boundary point k = (0, 0.5, 1), so the electrons' masses may differ from these.", "The remaining notes are on the crystal's structure and ground state.", "The magnetic order is undecided, since the lowest states are too close to rank with confidence.", "The gap depends on the order: in r²SCAN+U and on the same k-points, another state, with opposed spins and no net moment, has a gap that is 0.06 eV wider."], "on_the_method": {"known_error": "We have no test on magnets or on bands as narrow as its electrons' and holes', whose masses depend strongly on the functional and the U, and whose real carriers often hop as small polarons."}}, "run_times": {"this_property": ["r²SCAN+U single point with band energies, 5 runs (10 atoms, 6×6×6 k-mesh, spin-polarised): from 7 s (bands at 2 k-points) to 52 s (bands at 320 k-points) on 16 vCPUs, summing to 2.4 min.", "BoltzTraP2, band interpolation and Boltzmann transport (10 atoms, 8 bands, 316 irreducible k-points): 5 s on 4 vCPUs (Intel Xeon).", "Together these used 39 vCPU-minutes."]}}